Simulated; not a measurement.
{"material": "amorphous SiO₂/largely crystalline HfO₂ with an oxide layer of 50% La and 50% Sr", "family": "dipole layers between amorphous silica and largely crystalline hafnia", "design": {"dopant": "La", "codopant": "Sr", "share": 50}, "added_cations_1e14_per_cm2": {"La": 3.63, "Sr": 3.63}, "method": "Learned potentials made this structure. NEP89 quenched the two films, and PET-MAD relaxed them, and then, with every mass set to 25 u, melted the middle of the stack at 5000 K, held it at 3200 K for 4.5 ps, cooled it to 1400 K in 9 ps and then to 100 K, and relaxed it. r²SCAN at 500 eV (PAW, Γ point, dipole correction) then relaxed it for up to 12 steps, towards 0.12 eV/Å. Atoms tagged 0 stayed where the potentials put them, and those tagged 2 moved as one body. The undoped stacks' and crystalline oxides' values were calculated beforehand in the DFT code, with the same PAW files. A threshold shift is the vacuum step of a blank, which is the same stack with a layer of HfO₂, less this stack's.", "check_against_measurements": "This method missed its check: for six elements, differences between mean shifts were 0.32 V off, where 0.25 was allowed and predicting no change gives 0.44. That supports a large change's direction, and not its size. The other quantities are unchecked. Measured with Sr alone, in other stacks: the most negative of five caps of unknown dose (Kirsch et al., Applied Physics Letters, 2008), whose shifts were 0.25 to 0.6 V in size (Sivasubramani et al., VLSI Symposium 2007).", "limits": "There is no silicon channel, gate metal or fixed charge, and the layer was put at the interface by hand. The potentials have no explicit long-range electrostatics. PET-MAD's energies favour large dipoles more than r²SCAN's do, so it probably exaggerates differences between layers. The slab's free faces can set its gap. The melt's height is fixed by an assumed volume for each oxide, which the added thickness mostly repeats.", "note": "This is one small glass. Its step scatters from glass to glass by 0.6 to 1.2 V, depending on the layer, so only the mean of many is a prediction. A state's shares are as the DFT code divides it among the atoms, and another division would give other shares.", "zero_of_the_shifts": "The blank only adds HfO₂ to HfO₂, which should shift nothing, yet its vacuum step lies 0.26 ± 0.05 V from that of the stack with no layer, for an unknown cause. So the zero of these shifts is unsure by about that much, and those from the blank were mostly more negative than the measured ones.", "threshold_shift_of_all_cells_V": {"mean": -0.976, "standard_error": 0.083, "cells": 127, "mean_from_the_stack_with_no_layer": -0.716}, "r2SCAN": {"vacuum_step_hafnia_less_silica_eV": -0.387, "slab_gap_eV": 3.98, "highest_filled_state_shares": {"O": 0.94, "Si": 0.0, "Hf": 0.03, "La": 0.02, "Sr": 0.01}, "lowest_empty_state_shares": {"O": 0.51, "Si": 0.05, "Hf": 0.12, "La": 0.2, "Sr": 0.12}, "threshold_shift_V": -1.231, "largest_force_left_eV_per_angstrom": 0.109, "dopants": {"La": {"effective_coordination_number": 4.44, "oxygen_bond_angstrom": 2.332, "share_of_its_oxygens_on_Si": 0.39, "share_of_its_oxygens_on_Hf": 0.56}, "Sr": {"effective_coordination_number": 4.79, "oxygen_bond_angstrom": 2.48, "share_of_its_oxygens_on_Si": 0.53, "share_of_its_oxygens_on_Hf": 0.41}}, "Si_O_Si_bridges": 44, "oxygens_on_one_Si": 8, "O_O_bonds": 0}, "structure_from_the_learned_potentials": {"cell_angstrom": [10.5, 10.5, 29.0], "elements": "O O O O Si O Si O O O O O Si O O Si Si Si O Si Si O O O Si O Si O O Si O O O Si O O O O O Si Si O O Si O O O O O Si Si O O O O O O Si Si O Si O O O Si Si O O Si O O Si O O Hf Hf O O O O O O O O O Hf Hf O Hf O Hf Hf Hf Hf O O Hf O Hf O O O O O O O O Hf Hf O Hf Hf Hf O O O Hf O O O O O O Hf O Hf O O O O O O Hf Hf O O O Hf O O O O Hf Hf O La O O La La O O O Sr O Sr O O Sr La O Sr", "tags": "101100001101111010111001000011101101111100010001011101000000111001010010112112121122211212111222212212111212222211222221211211111212212111122212111111111111111111", "positions_angstrom": [[3.179, 5.32, 10.362], [8.443, 6.073, 7.663], [7.284, 9.712, 13.566], [6.118, 0.72, 11.832], [9.724, 2.888, 8.145], [2.887, 0.908, 7.849], [4.263, 3.494, 6.817], [10.034, 6.24, 5.653], [2.601, 7.769, 10.053], [2.629, 3.688, 12.368], [4.219, 4.968, 6.15], [9.334, 6.415, 10.3], [3.475, 1.801, 9.075], [6.859, 2.206, 9.764], [0.828, 5.316, 11.67], [7.697, 0.242, 5.674], [2.001, 2.293, 11.836], [8.454, 5.959, 6.03], [8.692, 0.88, 11.943], [2.466, 5.258, 11.831], [7.394, 0.696, 12.966], [3.634, 6.554, 8.012], [2.22, 6.694, 5.848], [0.745, 9.448, 9.918], [1.938, 1.7, 6.763], [7.77, 4.581, 5.44], [6.352, 8.117, 5.934], [4.83, 7.526, 5.79], [7.447, 4.756, 9.623], [6.14, 0.848, 10.208], [0.401, 2.218, 11.813], [3.028, 2.708, 6.061], [8.903, 8.788, 8.828], [8.846, 5.442, 9.089], [8.655, 2.882, 6.957], [9.505, 1.914, 9.482], [4.186, 9.972, 13.95], [6.019, 3.925, 11.735], [2.487, 2.001, 10.334], [9.46, 2.061, 11.115], [7.491, 9.409, 8.317], [9.236, 10.458, 5.231], [0.541, 7.594, 7.748], [1.632, 8.611, 10.986], [6.641, 9.567, 5.202], [3.904, 3.24, 8.409], [10.012, 4.357, 8.779], [6.774, 9.952, 9.678], [6.643, 8.289, 7.517], [3.754, 6.684, 9.649], [7.111, 3.526, 10.68], [2.618, 9.521, 11.912], [7.672, 0.173, 7.308], [0.532, 7.839, 11.874], [0.144, 10.117, 7.516], [0.609, 8.67, 5.347], [5.844, 3.1, 6.646], [0.024, 8.908, 8.596], [0.727, 7.261, 6.148], [7.322, 1.73, 5.122], [10.174, 6.448, 11.762], [2.528, 1.338, 13.059], [5.128, 7.174, 10.335], [1.306, 0.767, 5.591], [0.179, 10.134, 5.885], [2.692, 10.238, 13.41], [0.671, 2.4, 7.564], [9.078, 6.365, 12.914], [3.73, 6.478, 6.414], [7.495, 7.1, 5.388], [4.644, 0.867, 9.667], [7.357, 3.101, 6.029], [8.743, 5.398, 16.342], [2.358, 3.514, 17.995], [7.432, 7.128, 23.45], [1.111, 3.635, 19.696], [10.233, 7.097, 18.281], [8.58, 1.878, 23.878], [5.026, 0.197, 18.31], [8.906, 3.629, 22.065], [10.316, 0.133, 18.406], [2.345, 8.825, 20.014], [3.329, 5.374, 23.875], [0.932, 3.625, 21.872], [0.893, 8.877, 23.83], [1.28, 0.082, 19.804], [9.055, 1.831, 18.516], [8.581, 8.876, 23.878], [6.498, 3.443, 19.653], [6.18, 3.63, 21.865], [3.795, 8.784, 18.474], [3.749, 1.955, 18.388], [1.17, 7.107, 19.713], [7.432, 3.628, 23.451], [3.335, 8.881, 23.874], [6.139, 8.879, 23.819], [4.771, 8.88, 22.344], [9.572, 1.823, 16.417], [10.023, 8.878, 22.356], [3.334, 1.878, 23.874], [4.846, 3.832, 18.608], [3.651, 3.628, 22.057], [9.44, 9.05, 16.425], [4.658, 8.72, 16.649], [2.472, 0.012, 18.026], [3.656, 7.128, 22.065], [2.297, 5.361, 19.814], [4.771, 1.88, 22.344], [7.435, 0.126, 23.451], [0.89, 1.879, 23.832], [10.023, 1.879, 22.357], [2.185, 3.626, 23.454], [6.442, 0.133, 19.752], [10.308, 8.845, 20.192], [8.904, 7.131, 22.059], [6.135, 5.379, 23.822], [2.185, 7.128, 23.455], [6.182, 7.126, 21.863], [0.934, 7.131, 21.871], [7.339, 5.32, 19.774], [3.655, 0.131, 22.058], [2.473, 7.231, 17.944], [7.699, 7.29, 18.092], [2.19, 0.127, 23.456], [10.315, 1.897, 20.215], [6.515, 7.258, 19.738], [7.539, 3.216, 17.858], [7.721, 0.135, 18.068], [5.082, 1.871, 20.18], [0.887, 5.382, 23.823], [4.844, 6.722, 18.842], [8.577, 5.381, 23.874], [4.768, 5.377, 22.346], [3.499, 5.327, 18.019], [6.139, 1.881, 23.818], [5.094, 8.908, 20.16], [10.255, 5.418, 20.225], [8.97, 5.516, 18.339], [7.625, 8.958, 20.019], [8.908, 0.128, 22.065], [0.933, 0.127, 21.875], [6.182, 0.127, 21.865], [9.03, 8.889, 18.443], [10.019, 5.381, 22.35], [2.328, 1.856, 19.912], [8.324, 3.363, 15.57], [10.058, 3.705, 18.362], [8.578, 3.387, 11.439], [5.702, 0.083, 16.035], [0.576, 0.044, 16.203], [7.126, 1.793, 14.12], [1.629, 9.606, 14.387], [4.274, 1.852, 16.355], [8.221, 7.532, 14.966], [7.651, 1.82, 20.044], [3.599, 7.329, 15.001], [3.807, 5.232, 16.085], [5.919, 7.312, 13.661], [6.856, 6.105, 11.816], [5.303, 8.805, 12.244], [3.105, 6.205, 12.92], [4.003, 3.465, 14.552]]}, "structure_after_r2SCAN": {"cell_angstrom": [10.5, 10.5, 29.0], "elements": "O O O O Si O Si O O O O O Si O O Si Si Si O Si Si O O O Si O Si O O Si O O O Si O O O O O Si Si O O Si O O O O O Si Si O O O O O O Si Si O Si O O O Si Si O O Si O O Si O O Hf Hf O O O O O O O O O Hf Hf O Hf O Hf Hf Hf Hf O O Hf O Hf O O O O O O O O Hf Hf O Hf Hf Hf O O O Hf O O O O O O Hf O Hf O O O O O O Hf Hf O O O Hf O O O O Hf Hf O La O O La La O O O Sr O Sr O O Sr La O Sr", "tags": "101100001101111010111001000011101101111100010001011101000000111001010010112112121122211212111222212212111212222211222221211211111212212111122212111111111111111111", "positions_angstrom": [[3.161, 5.235, 10.274], [8.443, 6.073, 7.663], [7.251, 9.797, 13.508], [6.147, 0.8, 11.738], [9.724, 2.888, 8.145], [2.887, 0.908, 7.849], [4.263, 3.494, 6.817], [10.034, 6.24, 5.653], [2.519, 7.669, 9.998], [2.603, 3.717, 12.338], [4.219, 4.968, 6.15], [9.288, 6.425, 10.267], [3.431, 1.819, 9.079], [6.792, 2.225, 9.621], [0.791, 5.304, 11.566], [7.697, 0.242, 5.674], [1.928, 2.35, 11.797], [8.454, 5.959, 6.03], [8.74, 0.85, 11.891], [2.427, 5.266, 11.734], [7.397, 0.747, 12.859], [3.634, 6.554, 8.012], [2.22, 6.694, 5.848], [0.748, 9.446, 9.906], [1.938, 1.7, 6.763], [7.77, 4.581, 5.44], [6.352, 8.117, 5.934], [4.83, 7.526, 5.79], [7.424, 4.732, 9.547], [6.1, 0.875, 10.129], [0.324, 2.377, 11.781], [3.028, 2.708, 6.061], [8.899, 8.801, 8.834], [8.836, 5.428, 9.074], [8.655, 2.882, 6.957], [9.47, 1.908, 9.453], [4.283, 10.123, 13.678], [5.907, 3.933, 11.623], [2.401, 2.042, 10.293], [9.414, 2.086, 11.074], [7.491, 9.409, 8.317], [9.236, 10.458, 5.231], [0.541, 7.594, 7.748], [1.622, 8.562, 10.948], [6.641, 9.567, 5.202], [3.904, 3.24, 8.409], [10.012, 4.357, 8.779], [6.724, 9.958, 9.64], [6.643, 8.289, 7.517], [3.72, 6.63, 9.63], [7.013, 3.516, 10.587], [2.67, 9.52, 11.734], [7.672, 0.173, 7.308], [0.49, 7.839, 11.841], [0.144, 10.117, 7.516], [0.609, 8.67, 5.347], [5.844, 3.1, 6.646], [0.024, 8.908, 8.596], [0.727, 7.261, 6.148], [7.322, 1.73, 5.122], [10.148, 6.438, 11.725], [2.365, 1.309, 12.967], [5.102, 7.141, 10.262], [1.306, 0.767, 5.591], [0.179, 10.134, 5.885], [2.758, 10.238, 13.22], [0.671, 2.4, 7.564], [9.051, 6.291, 12.861], [3.73, 6.478, 6.414], [7.495, 7.1, 5.388], [4.576, 0.871, 9.692], [7.357, 3.101, 6.029], [8.83, 5.539, 15.937], [2.418, 3.628, 17.529], [7.504, 7.244, 22.948], [1.175, 3.739, 19.2], [10.298, 7.22, 17.813], [8.652, 1.995, 23.376], [5.025, 0.298, 17.902], [8.978, 3.746, 21.563], [10.343, 0.248, 17.942], [2.417, 8.936, 19.538], [3.401, 5.491, 23.373], [1.004, 3.742, 21.37], [0.965, 8.994, 23.328], [1.344, 0.195, 19.31], [9.106, 1.957, 18.018], [8.653, 8.993, 23.376], [6.583, 3.564, 19.177], [6.252, 3.747, 21.363], [3.874, 8.908, 18.015], [3.828, 2.09, 17.933], [1.256, 7.23, 19.221], [7.504, 3.745, 22.949], [3.407, 8.998, 23.372], [6.211, 8.996, 23.317], [4.843, 8.997, 21.842], [9.661, 1.916, 15.938], [10.095, 8.995, 21.854], [3.406, 1.995, 23.372], [4.908, 3.956, 18.186], [3.723, 3.745, 21.555], [9.48, 9.166, 15.987], [4.831, 8.769, 16.263], [2.5, 0.102, 17.521], [3.728, 7.245, 21.563], [2.349, 5.48, 19.344], [4.843, 1.997, 21.842], [7.507, 0.244, 22.949], [0.962, 1.996, 23.33], [10.095, 1.996, 21.855], [2.257, 3.743, 22.953], [6.506, 0.254, 19.279], [10.388, 8.964, 19.702], [8.976, 7.248, 21.558], [6.206, 5.496, 23.32], [2.257, 7.245, 22.953], [6.254, 7.243, 21.361], [1.006, 7.248, 21.369], [7.417, 5.446, 19.309], [3.726, 0.248, 21.556], [2.553, 7.341, 17.426], [7.755, 7.411, 17.593], [2.261, 0.244, 22.954], [10.38, 2.026, 19.703], [6.58, 7.374, 19.254], [7.611, 3.355, 17.379], [7.735, 0.263, 17.566], [5.169, 1.995, 19.692], [0.959, 5.499, 23.321], [4.889, 6.808, 18.44], [8.649, 5.498, 23.372], [4.84, 5.494, 21.844], [3.579, 5.421, 17.584], [6.211, 1.998, 23.316], [5.178, 9.015, 19.679], [10.315, 5.524, 19.724], [9.046, 5.627, 17.933], [7.695, 9.081, 19.538], [8.979, 0.245, 21.563], [1.005, 0.244, 21.373], [6.254, 0.244, 21.363], [9.099, 9.003, 17.99], [10.091, 5.498, 21.848], [2.395, 1.958, 19.437], [8.576, 3.572, 15.076], [10.13, 3.822, 17.843], [8.444, 3.35, 11.402], [5.856, 0.218, 15.69], [0.626, 0.133, 15.761], [7.119, 1.92, 13.924], [1.8, 9.434, 14.18], [4.424, 2.014, 15.956], [8.052, 7.604, 14.86], [7.726, 1.938, 19.561], [3.464, 7.426, 14.807], [3.956, 5.308, 15.678], [5.91, 7.32, 13.409], [6.88, 6.107, 11.683], [5.318, 8.82, 12.051], [3.048, 6.329, 12.703], [4.412, 3.592, 14.163]]}, "run_times": ["melt and quench of 2 cells with the learned potential PET-MAD, 64 runs (162 atoms): 2,197 to 5,242 s each on 4 vCPUs (AMD EPYC, Intel Xeon).", "r²SCAN relaxation, 128 runs (162 atoms): 117 to 1,333 s each on 16 vCPUs (AMD EPYC, Intel Xeon).", "HSE06 single point, 4 runs (162 atoms): 443 to 691 s each on 16 vCPUs (AMD EPYC)."]}